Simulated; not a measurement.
{"formula": "Cs3LaDy2Se6", "space_group": "C2/m", "property": "effective masses", "method": {"name": "r²SCAN+rVV10 without spin–orbit coupling or phonons, as the bare bands' conductivity masses, averaged over each edge's carriers at 300 K", "program": "Our DFT code and BoltzTraP2 26.3.1", "known_error": "We have no test with 4f electrons in the core, and in our tests against HSE06 with spin–orbit coupling, r²SCAN's mean masses were 8% off for the electrons of 12 semiconductors and 13% off for the holes of nine, which were mostly too light."}, "notes": ["A carrier's mass is the harmonic mean over directions.", "The distance to the next band is the least at one k-point, among the states within 0.1 eV of the edge.", "Real 4f levels, which are left out, can lie within the gap, and then take the place of a band edge.", "Coordinates of k are in the reciprocal axes of the conventional cell.", "The remaining notes are on the crystal's structure and ground state.", "Dy is calculated as trivalent, with its 4f electrons held in the core, so their moment and levels are left out. Its PAW file is pslibrary's, regenerated with an added f projector that was set by agreement with VASP.", "The gap in r²SCAN+rVV10 is usually too narrow, but the 4f levels that are left out, above all Pr's and Tb's, can really lie inside a wide gap, and make the real one narrower still."], "structure": {"cell": {"a": 7.424, "b": 12.855, "c": 8.68, "beta": 106.57}, "sites": [["Cs", "2a", 0, 0, 0], ["Cs", "4g", 0, 0.3362, 0], ["La", "2d", 0, 0.5, 0.5], ["Dy", "4h", 0, 0.167, 0.5], ["Se", "4i", 0.2165, 0, 0.6876], ["Se", "8j", 0.2361, 0.327, 0.689]], "relaxed_in": "r²SCAN+rVV10", "starting_structure": "a calculated one from the Alexandria database"}, "values": {"electron_mass_mₑ": 0.51, "electron_masses_by_direction_mₑ": {"along b": 0.47, "at 4° from a": 0.48, "at 4° from the normal to the ab plane": 0.58}, "electron_density_of_states_mass_mₑ": 1.2, "effective_density_of_conduction_states_at_300_K_per_cm3": 3.3e+19, "conduction_bottom_at": "zone-boundary point k = (0, 1, 0)", "distance_to_the_next_conduction_band_eV": 0.45, "hole_mass_mₑ": 0.92, "hole_masses_by_direction_mₑ": {"along a": 0.66, "along b": 0.66, "normal to the ab plane": 4.1}, "hole_density_of_states_mass_mₑ": 1.7, "effective_density_of_valence_states_at_300_K_per_cm3": 5.4e+19, "valence_top_at": "Γ", "distance_to_the_next_valence_band_eV": 0.0}, "ground_state": {"method": "r²SCAN+rVV10", "program": "our DFT code", "energy_above_hull_meV_per_atom": 8, "magnetic_order_without_4f_moments": "none"}, "notes_on_the_results": {"notes": ["Two bands meet at the valence top, to within 5 meV."]}, "run_times": {"this_property": ["Our DFT code, r²SCAN+rVV10 single point with band energies, 6 runs (12 atoms, 3×3×3 k-mesh): from 11 s (bands at 55 k-points) to 53 s (bands at 300 k-points) on 16 vCPUs (Intel Xeon), summing to 2.5 min.", "BoltzTraP2, band interpolation and Boltzmann transport (12 atoms, 6 bands, 631 irreducible k-points): 34 s on 4 vCPUs (AMD EPYC).", "Together these used 43 vCPU-minutes."]}}